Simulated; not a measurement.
{"formula": "Li2PdF6", "space_group": "P4_2/mnm", "property": "relaxed structure and formation energy", "method": {"name": "r²SCAN", "program": "dft", "known_error": "On oxides and halides in our tests, it missed measured formation enthalpies by 0.07 eV per atom and volumes by 1% on average. Its competing phases and elements may have used any of our builds. Put on one zero, their energies agreed within 0.13 meV per atom in nine of ten, but about one magnetic run in fifty ended in another state."}, "notes": ["A learned potential took the relaxation's first steps, and DFT finished it. No distortion of lower symmetry was looked for, except any that an order of spins or orbitals brings, so the crystal may be unstable against one.", "The hull is built from a list of measured and predicted phases of these elements, in the same method. Most of those were relaxed by a learned potential and then loosely by DFT, which in a few left the potential's cell as it was.", "In our tests the cohesive energies of 22 transition metals missed by 0.4 eV per atom on average, and a compound carries its elements' errors in proportion.", "A label such as F1 counts that element's sites, in the structure's order.", "The formation energy is relative to bcc Li, fcc Pd (ferromagnetic in r²SCAN, unlike the real metal; the moments lower that metal by about 10 meV per Pd atom) and F₂ molecules.", "In our tests on compounds of Rh, Ir, Pd, Pt or Au with oxygen or a halogen, the gap in r²SCAN was typically 30 to 50% narrower than HSE06's, which may itself be too wide."], "structure": {"cell": {"a": 4.614, "c": 9.011}, "sites": [["Li", "4e", 0, 0, 0.3363], ["Pd", "2a", 0, 0, 0], ["F", "4f", 0.2939, 0.2939, 0], ["F", "8j", 0.3064, 0.3064, 0.3397]], "relaxed_in": "r²SCAN", "before_relaxation": {"source": "a calculated one from the Materials Project", "space_group": "P4_2/mnm", "cell": {"a": 4.593, "c": 8.974}, "sites": [["Li", "4e", 0, 0, 0.3365], ["Pd", "2a", 0, 0, 0], ["F", "4f", 0.2956, 0.2956, 0], ["F", "8j", 0.3055, 0.3055, 0.3385]]}}, "values": {"formation_energy_eV_per_atom": -2.296, "energy_above_hull_meV_per_atom": 0, "cohesive_energy_eV_per_atom": 3.69, "band_gap_eV": 2.49, "gap_is_direct": true, "least_direct_gap_eV": 2.49, "density_g_per_cm3": 4.06, "volume_Å3_per_atom": 10.66, "magnetic_order": "none", "dimensions_of_bonding": 3, "is_polar": false, "nearest_neighbours_Å": {"Pd–F": 1.92, "Li–F": 2.0}, "neighbours": {"Li": "6 F (4 at 2.00 and 2 at 2.03 Å) [LiF₆ octahedron, angles 77 to 99°]", "Pd": "6 F at 1.92 Å [PdF₆ octahedron, angles 82 to 98°]", "F1": "1 Pd at 1.92 Å and 2 Li at 2.00 Å", "F2": "1 Pd at 1.92 Å and 2 Li at 2.00 and 2.03 Å"}, "shortest_distances_of_other_pairs_Å": {"Li–Li": 2.95, "Li–Pd": 3.03}, "lowest_mixture_of_other_formulas": [{"formula": "PdF4", "space_group": "I4_1md", "share_of_atoms": 0.556, "formation_energy_eV_per_atom": -1.362, "structure_is_from": "the Materials Project"}, {"formula": "LiF", "space_group": "Fm-3m", "share_of_atoms": 0.444, "formation_energy_eV_per_atom": -3.171, "structure_is_from": "the Materials Project"}], "energy_above_that_mixture_meV_per_atom": -129}, "measured": ["Measured: density 4.02 g/cm³ (Na2SnF6 type, X-ray).", "Measured on Li2PdF6 (P21/c): volume 10.73 Å³/atom (diffraction)."], "notes_on_the_results": {"notes": ["Through its 6 F, Li shares edges with 1 Li and 1 Pd, and corners with 4 Li (Li–F–Li 128°) and 4 Pd. Through its 6 F, Pd shares edges with 2 Li, and corners with 8 Li.", "Learned potentials relaxed some other structures of this formula and put them higher, and DFT didn't calculate them. The nearest are in space groups P-3m1 and Fm-3m, and are estimated to lie about 145 and 275 meV per atom higher.", "The relaxed crystal is itself among the listed phases, one from the Materials Project, and the Materials Project or the COD lists a sample in its space group.", "No moments survive from a start with parallel spins.", "The band gap is direct, at M."]}, "run_times": {"relaxation_and_ground_state": ["r²SCAN single point, 2 runs (18 atoms): 6 s (75 k-points, spin-polarised) and 10 s (192 k-points) on 4 vCPUs.", "r²SCAN relaxation (18 atoms, 75 k-points, 6 steps): 8 s on 4 vCPUs (AMD EPYC 9R45).", "r²SCAN single point with band energies, 6 runs (18 atoms, 75 k-points): from 9 s (bands at 12 k-points) to 16 s (bands at 58 k-points) on 4 vCPUs (AMD EPYC), summing to 66 s.", "Together these used 6.0 vCPU-minutes."]}}